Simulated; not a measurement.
{"material": "amorphous Co₇₃B₂₀Zr₇", "nominal_atomic_percent": {"B": 20.0, "Co": 73.0, "Zr": 7.0}, "how_its_cells_were_made": "The learned potential PET-OMat-S 1.0 cooled 4 melts of about 100 atoms (starting temperature 2500 to 2600 K) at 69 to 72 K/ps, with its pressure corrected to DFT's, to 45% of their starting temperature, and then to 300 K in a few ps. VASP, in r²SCAN at one k-point, with collinear spin from a ferromagnetic start, then relaxed each glass's atoms and volume at 0 K. So fast a quench leaves more disorder than a real glass has, and the composition may really crystallise or unmix.", "cell": "Number 3 of 4. One cell's values scatter about the glass's.", "atoms_in_the_cell": {"B": 20, "Co": 72, "Zr": 7}, "structure": {"method": "A learned potential's quench, relaxed in r²SCAN by VASP.", "cubic_cell_side_angstrom": 10.12, "positions_angstrom": {"B": [[8.01, 9.98, 8.53], [3.11, 4.24, 2.3], [4.72, 6.23, 0.21], [5.85, 10.07, 3.64], [8.36, 5.71, 1.38], [8.65, 4.6, 7.56], [6.91, 0.9, 0.75], [6.57, 2.05, 6.94], [4.45, 9.3, 6.64], [6.1, 3.69, 1.97], [1.65, 1.74, 4.96], [2.4, 0.43, 3.98], [3.74, 6.32, 6.01], [1.48, 8.92, 3.93], [3.32, 0.64, 0.87], [2.81, 3.69, 0.55], [1.46, 0.78, 7.96], [7.6, 4.98, 4.82], [8.87, 1.28, 4.84], [0.95, 5.77, 4.29]], "Co": [[6.19, 1.63, 2.45], [0.22, 6.08, 1.27], [9.91, 9.88, 8.2], [2.73, 2.04, 9.54], [5.09, 9.56, 1.68], [9.29, 3.72, 1.61], [8.88, 0.42, 0.34], [7.22, 5.72, 6.74], [6.33, 9.27, 5.54], [9.96, 7.56, 3.87], [5.03, 3.58, 3.74], [6.24, 7.36, 1.11], [6.92, 3.87, 8.35], [6.87, 5.62, 2.93], [1.81, 7.08, 2.75], [1.22, 4.52, 2.72], [1.73, 7.35, 5.25], [3.51, 6.3, 8.63], [4.23, 2.76, 1.52], [7.7, 7.15, 4.96], [4.75, 2.54, 7.9], [9.55, 5.54, 5.67], [7.55, 8.25, 7.53], [9.16, 5.32, 3.38], [7.4, 9.48, 1.93], [3.95, 7.44, 1.89], [1.29, 3.93, 5.32], [1.44, 10.06, 9.91], [5.84, 0.07, 7.69], [6.64, 9.31, 9.78], [6.23, 6.64, 8.87], [6.19, 7.96, 3.4], [9.35, 6.61, 7.67], [7.59, 3.38, 3.52], [0.33, 0.41, 4.02], [6.71, 5.09, 0.46], [2.79, 2.88, 3.79], [3.09, 7.99, 6.98], [6.9, 1.51, 4.74], [2.45, 9.41, 2.1], [0.95, 4.01, 0.08], [10.07, 9.22, 2.01], [0.42, 4.17, 7.54], [8.14, 9.5, 4.08], [6.12, 3.63, 5.79], [2.71, 5.67, 0.75], [2.7, 4.12, 8.45], [8.31, 7.43, 2.44], [5.41, 5.82, 4.84], [7.42, 2.86, 0.71], [4.99, 1.17, 9.97], [8.02, 0.66, 6.67], [8.46, 3.23, 6.01], [3.43, 0.39, 7.93], [2.28, 2.39, 6.99], [9.97, 2.85, 3.92], [2.03, 9.98, 5.96], [4.79, 5.25, 2.01], [5.42, 7.42, 6.72], [8.62, 1.35, 2.6], [4.72, 4.18, 9.72], [0.16, 1.58, 6.3], [1.32, 8.18, 8.29], [8.87, 4.98, 9.55], [5.01, 5.05, 7.39], [3.63, 4.04, 5.92], [1.93, 5.76, 6.79], [7.05, 1.59, 8.91], [1.05, 6.05, 9.07], [3.99, 0.97, 2.92], [3.11, 5.46, 4.07], [1.68, 7.81, 0.48]], "Zr": [[9.6, 2.29, 8.88], [4.38, 1.34, 5.48], [3.9, 8.45, 4.36], [8.9, 7.89, 9.95], [9.77, 8.76, 6.01], [1.29, 1.82, 1.79], [4.12, 8.64, 9.52]]}}, "density": {"method": "The volume that VASP's r²SCAN gave after the learned potential's quench.", "known_error": "Against 31 measured amorphous metals it was 3% high on average, and its root-mean-square error in a change was 9%.", "g_per_cm3": 8.17}}